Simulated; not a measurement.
{"step": "Ir(CH2CHCH2)3* → Ir(CH2CHCH2)2* + CH2CHCH2*", "covered_by": "NH*, 9 in the cell, or 5.6 a nm²", "face": "Ir(111)", "about": "Part of a network of reactions for the thermal atomic layer deposition of Ir on itself. The slab was cut from the crystal at rev-vdW-DF2's lattice (a = 3.859 Å), and is 11.1 Å thick, with its lowest 67% of atoms held. In rev-vdW-DF2's tests of this slab with Cl, CO and an adatom, a finer k-mesh than the energies' moved an energy of adsorption by up to 0.02 eV (1.0%), a wider cell (where the site was the same) by 0.05 eV (2.3%), and more held layers by 0.06 eV (2.9%), where the percentages are of those energies' mean size.", "method": "Plane-wave PAW DFT in our DFT code. rev-vdW-DF2 made the structures and vibrations, from starts that learned potentials proposed, and r²SCAN+rVV10, optB88-vdW and RPBE are single points on those structures. optB88-vdW is close kin to rev-vdW-DF2, so their agreement shows little. RPBE has no dispersion, so it binds large fragments too weakly, to the slab and to each other. A star marks what is adsorbed. Energies are electronic, with no zero-point energy unless they say so. PET-MAD ran with D3 dispersion. The slab is Ir150, with its lowest 100 atoms held, in a cell of 1.61 nm² by 32.5 Å, with a dipole correction. Its k-mesh is 2×2 shifted for structures and 3×3 shifted for energies, which are extrapolated from a Gaussian smearing of 0.2 eV. Each energy had a search for lower electronic states. rev-vdW-DF2's also tested for a magnet, and the other methods have spin only where it found one. In a bond or a structure the slab's atoms are marked (s) and the layer's (l), and z is from the slab's highest atom under the layer alone. Atoms count as bonded within 1.22 times the sum of their covalent radii plus 0.1 Å, and hollows of different stacking aren't told apart. Wavenumbers are with the slab held still, so by the reduced mass the stretch of a bond to one of its atoms is too low, by up to about half where that atom is much the lighter. The layer is held still too, so the stretch of a heavy atom's bond to one of its light atoms can be several times too low. The layer's copies are spectators, and whatever the equation names is added to them. Every structure has that same count, which stay whole on the slab but are arranged anew, and its energy is taken against the layer alone, as its own search arranged it, which needn't be the lowest way. What is added can squeeze the spectators into the rest of a small cell, which can cost more than on a wide face at this coverage. Only a metal atom that is added, bare or in a complex, may bond to spectators, and not if one of its ligands is their like. Any other bond to one counts as another species, and so as another step. Whether such a layer would form, or last at a process's temperature, isn't tested here. Each reactant and product is at its lowest found, in a cell of its own with the whole layer. But Ir(CH2CHCH2)3* was sought by landing the free molecule, so a lower form may lie behind a barrier. A path may pass through such a form, and the values still count from the given one.", "the_layer_alone_in_rev-vdW-DF2": {"copies_by_their_bonds": {"N to 3 Ir": 9}}, "search": "The learned potential PET-MAD began 32 scans, tried tops in 64 further arrangements of the spectators, and refined the lowest. DFT tried 2 of its lowest paths, and a lower one may exist. Moves between sites, of the spectators too, are taken to be faster than the step.", "known_errors": ["Against 15 barriers of small molecules on Ru, Rh, Ir and NiAl, derived from measurements (three are those of functionals that match molecular beams, one of them RPBE), the mean absolute error was 0.41 eV (46% of the mean size) in rev-vdW-DF2, 0.50 (55%) in r²SCAN+rVV10, 0.35 (39%) in optB88-vdW and 0.16 (18%) in RPBE. On average rev-vdW-DF2 put the 7 from the gas 0.56 eV (77%) too low, the 5 splittings on the surface 0.29 eV (31%) too low and the 3 recombinations 0.28 eV (22%) too high. In rev-vdW-DF2, 29 differences between them of over 0.2 eV (0.87 on average) were 58% off, and 86% had the right sign. So rev-vdW-DF2 missed our pass mark (0.2 eV and 25%, with differences under 50% off and 85% right in sign). RPBE met it. Trends between faces are barely tested. No measured case had a halogen, a precursor or a large ligand, or was on Mo or a silicide.", "In all 26 whole reactions that were checked against tabulated enthalpies (of metal halides, carbonyls and RuO₄), all four methods put the way from the gaseous precursor to the film too far uphill, by a mean 1.6 to 1.9 eV a molecule (47% to 57% of the mean size). Their spread doesn't show this error, and how it's shared among the steps is unknown.", "That check is of clean faces. Among spectators only two values were checked, water's binding among O on Ru and CO's barrier to burning among O on Rh (with 0.44 of a layer, against the measured 0.5), and the mean absolute error was 0.18 eV (20% of the mean size) in rev-vdW-DF2, 0.33 (37%) in r²SCAN+rVV10, 0.18 (21%) in optB88-vdW and 0.27 (30%) in RPBE. These are too few for a pass.", "A lower arrangement may exist. A fragment that is no step's reactant has seldom had such a start.", "Of 161 random states and tops on covered faces, a search twice as long from another seed found one lower by over 0.1 eV for 29 (18%), by 1.12 eV at most, and only a higher one for 25. It found one for 1 of the 2 that had none.", "In 14 random cases with no spin in the narrower cells, VASP's r²SCAN+rVV10 gave the saddles' heights over their two ends within 0.008 eV of this program's on average (1.0% of their mean size), and 0.04 eV at worst."], "outcome": "On the lowest proposed path DFT found no saddle, and its products relaxed straight back to the reactants. The path may rise further, so the barrier is a lower bound for it. The top is no stationary point: DFT relaxed it with its reacting coordinates held where PET-MAD's path was highest, and with springs on any other bond within the adsorbate that was about to part.", "top_above_the_reactants_eV": {"covered": {"rev-vdW-DF2": 0.76, "r²SCAN+rVV10": 0.56, "optB88-vdW": 0.89, "RPBE": 1.35, "range": "0.79 eV, 89% of their mean size (0.33 eV without RPBE)"}}, "top_above_the_free_molecule_eV": {"covered": {"rev-vdW-DF2": -0.02, "r²SCAN+rVV10": -0.4, "optB88-vdW": -0.06, "RPBE": 1.7, "range": "2.10 eV, 385% of their mean size (0.38 eV without RPBE)", "signs": "differ, but only by RPBE's"}}, "rates": {"about": "By transition-state theory, at kT/h over the highest in free energy of the top and the two sides, with no tunnelling, diffusion or count of equivalent paths. Where two fragments meet, a constant is per site, and is to be multiplied by both coverages. The adsorbate's atoms vibrate harmonically on a rigid slab, with imaginary modes and those under 50 cm⁻¹ raised to that, which understates the entropy of what is loosely bound. They leave out the layer's own vibrations and the entropy of its arrangements. The products apart have no energy here, so no rise to them is counted.", "°C": [200, 300, 400], "forward": {"rev-vdW-DF2_zero_point_change_to_the_top_eV": -0.14, "rev-vdW-DF2_prefactor_over_the_top_at_300_°C_per_s": "5.2e+11", "log10_rate_constant_per_s": {"rev-vdW-DF2": [5.2, 6.3, 7.1], "r²SCAN+rVV10": [7.3, 8.1, 8.6], "optB88-vdW": [3.8, 5.2, 6.2], "RPBE": [-1.2, 1.1, 2.7], "range": [8.5, 7.0, 5.9], "range_without_RPBE": [3.5, 2.9, 2.4]}}, "from_the_gas": {"about": "Of an ideal gas that is trapped at every collision, and then either leaves or takes this step, on 15 sites a nm². It assumes a free way to where the path begins, which may be a ready hole in the layer, so the real chance may be orders of magnitude lower.", "collisions_per_site_and_s_at_10_Pa": [4500.0, 4100.0, 3800.0], "log10_chance_per_collision_if_the_way_in_is_free": {"rev-vdW-DF2": [-5.0, -5.1, -5.1], "r²SCAN+rVV10": [-1.0, -1.7, -2.2], "optB88-vdW": [-4.5, -4.6, -4.7], "RPBE": [-23.3, -20.2, -17.9], "range": [22.3, 18.5, 15.7], "range_without_RPBE": [4.0, 3.4, 2.9]}}}, "in_rev-vdW-DF2": {"apart": {"Ir(CH2CHCH2)3*": "it lies clear of the slab"}, "along_the_path": {"before": {"eV_against_the_top_on_the_structures_mesh": -0.2, "parting_Ir1–C21_Å": 2.41, "bonded": "C to 1 Ir (×3)"}, "top": {"eV_against_the_top_on_the_structures_mesh": 0.0, "parting_Ir1–C21_Å": 2.63, "bonded": "C to 1 Ir (×3)"}}, "at_the_top": {"bonds_to_the_slab_Å": {"C18–Ir(s)": [2.12], "C21–Ir(s)": [2.16], "C23–Ir(s)": [2.19]}, "own_bonds_Å": {"Ir1–C2": 2.11, "Ir1–C5": 2.1, "C2–C5": 1.45, "Ir1–C7": 2.17, "C5–C7": 1.43, "Ir1–C10": 2.17, "Ir1–C13": 2.13, "C10–C13": 1.44, "Ir1–C15": 2.19, "C13–C15": 1.42, "C18–C21": 1.5, "Ir1–H22": 1.97, "C21–H22": 1.21, "C21–C23": 1.49}, "bader_charge_e": -0.17, "bader_charges_e": {"Ir1": 0.52, "C2": -0.07, "C5": -0.08, "C7": -0.15, "C10": -0.09, "C13": -0.09, "C15": -0.09, "C18": -0.1, "C21": -0.15, "C23": -0.17}, "work_function_eV": {"the_layer_alone": 3.59, "with_it": 3.09}, "wavenumbers_cm-1": "23i 30 38 49 67 102 125 154 164 196 208 249 339 359 368 381 383 404 448 453 480 576 591 603 736 746 757 776 782 792 801 871 873 885 889 905 919 925 939 947 968 972 997 1007 1019 1025 1126 1134 1164 1185 1198 1200 1350 1370 1377 1403 1423 1445 1451 1457 1934 2915 2941 2985 2985 3009 3012 3014 3024 3055 3064 3071 3078 3097 3106", "to_the_nearest_spectators_Å": ["H8–H(l) 2.39", "H19–N(l) 2.95", "H20–N(l) 3.04"]}}, "notes": ["Ir(CH2CHCH2)3* is bound differently on the clean face (C to 1 Ir (×2)), so the two faces' values are of unlike states.", "The clean face's top is no saddle.", "The two faces' tops are bound in unlike ways, so their difference includes a change of path.", "In RPBE the reactant lies above the free molecule at this structure, so barriers and rates from that state mean little there."], "doubts": ["The barrier to getting through the layer from the gas has no estimate here, and may be what limits this step."], "notes_on_the_results": {"doubts": ["Another path has a saddle in rev-vdW-DF2, at +0.69 eV from this top."]}, "run_times": ["a search for a fragment's layers with the learned potential PET-MAD (200 atoms): 5,851 s on 16 vCPUs (AMD EPYC).", "anneals by molecular dynamics, and relaxations with a learned potential, and not DFT (168 atoms): 184 s on one shared H100.", "relaxations with a learned potential, and not DFT (168 atoms): 2 s on one shared H100.", "rev-vdW-DF2 relaxation of a slab in our DFT code, 5 runs (168 atoms): 226 to 329 s each on 16 vCPUs (AMD EPYC, Intel Xeon).", "a run of our DFT code that needed more memory, 3 runs (168 to 193 atoms): 299 to 800 s each on 16 vCPUs (AMD EPYC, Intel Xeon).", "rev-vdW-DF2 single point on a slab in our DFT code, with a search for lower electronic states, 3 runs (168 to 193 atoms): 1,034 to 1,170 s each on 32 vCPUs (AMD EPYC).", "a search for a fragment's poses with the learned potential PET-MAD (175 atoms): 2,022 s on 16 vCPUs (AMD EPYC).", "a search for a step's saddles with the learned potential PET-MAD, 2 runs (175 to 193 atoms): 7,217 to 10,496 s each on 16 vCPUs (AMD EPYC, Intel Xeon).", "a search for a fragment's poses among spectators with the learned potential PET-MAD (193 atoms): 667 s on 16 vCPUs (AMD EPYC).", "rev-vdW-DF2 search for a saddle and its ends in our DFT code, with the learned potential PET-MAD choosing the steps (193 atoms): 8,423 s on 16 vCPUs (AMD EPYC).", "r²SCAN+rVV10 single point on a slab in our DFT code, with a search for lower electronic states, 2 runs (168 to 193 atoms): 865 to 1,703 s each on 16 vCPUs (AMD EPYC, Intel Xeon).", "optB88-vdW single point on a slab in our DFT code, with a search for lower electronic states, 2 runs (168 to 193 atoms): 313 to 499 s each on 16 vCPUs (AMD EPYC, Intel Xeon).", "RPBE single point on a slab in our DFT code, with a search for lower electronic states, 2 runs (168 to 193 atoms): 239 to 285 s each on 16 vCPUs (AMD EPYC, Intel Xeon).", "rev-vdW-DF2 single point on a slab in our DFT code, with a search for lower electronic states (168 atoms): 105 s on 16 vCPUs (AMD EPYC).", "rev-vdW-DF2 force constants of an adsorbate by finite differences in our DFT code, 5 runs (193 atoms): 2,543 to 6,168 s each on 16 vCPUs (Intel Xeon)."]}